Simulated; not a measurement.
{"formula": "Ca3Mn2O7", "space_group": "Cmc2_1", "property": "surface energy and band edges", "of": {"face": "(0 0 1)", "terminations": ["2 O, with Ca at 0.96 Å beneath it as cut", "2 O, with 2 Ca at 0.98 Å beneath it as cut"]}, "method": {"name": "r²SCAN+U (U = 1.7 eV on Mn) on a slab", "program": "dft"}, "notes": ["The slab's two sides differ, so its energy and stress are their means, and any pair of numbers is in the order of the terminations.", "With a U, the d or f electrons at a face may have several states, and no other was sought.", "The slab is bare and stoichiometric. A learned potential (PET-OMat) chose its cut.", "The remaining notes are on the crystal's structure and ground state.", "In our tests on oxides, the gap in r²SCAN with a U missed measured ones by 0.5 eV on average, and was about as often too wide as too narrow.", "r²SCAN+U can choose the wrong magnetic order, or give one to a crystal that really has none."], "caution": "Some of these results are doubtful; see the notes after them.", "values": {"mean_surface_energy_J_per_m2": null, "ionisation_energy_eV": null, "electron_affinity_eV": null}, "structure": {"cell": {"a": 19.328, "b": 5.244, "c": 5.243}, "sites": [["Ca", "4a", 0, 0.253, 0], ["Ca", "8b", 0.1866, 0.2562, 0.9436], ["Mn", "8b", 0.098, 0.2492, 0.4688], ["O", "4a", 0, 0.1929, 0.46], ["O", "8b", 0.0866, 0.4618, 0.7574], ["O", "8b", 0.108, 0.0373, 0.1822], ["O", "8b", 0.1955, 0.2913, 0.4743]], "relaxed_in": "r²SCAN+U (U = 1.7 eV on Mn)", "starting_structure": "a measured one from the Crystallography Open Database", "slab": {"atoms": 72, "thickness_A": 15.7, "surface_cell": {"a": 5.24, "b": 10.01, "gamma": 74.8}}}, "ground_state": {"method": "r²SCAN+U", "program": "dft", "energy_above_hull_meV_per_atom": 5, "magnetic_order": "antiferromagnetic"}, "notes_on_the_results": {"notes": ["As cut, the slab has an electric field inside, from a polar cut or from charge that passes between its sides, and it wasn't relaxed. Another termination of this face needn't have one. Such a field tilts a slab's levels, and makes its energy depend on its thickness. So its figures are unreliable, and none is given as a value.", "The cut breaks 19.7 Ca–O (2.43 to 2.85 Å) and 7.9 Mn–O (1.88 to 1.89 Å) bonds per nm², besides 3.9 Ca–O (2.94 Å) contacts, for the two new faces together."], "on_the_method": {"known_error": "None applies, since it gives no value."}}, "run_times": {"this_property": ["The learned potential PET-OMat, first guess at the structure, which DFT may not use (24 atoms): 15 s on 4 vCPUs (AMD EPYC).", "The learned potential PET-OMat, screening and relaxations of candidate slabs, 5 runs: from 95 s (at most 200 atoms, 1 face) to 7.7 min (at most 96 atoms, 12 faces) on 16 vCPUs, summing to 15 min.", "r²SCAN+U relaxation in a fixed cell, 5 runs (spin-polarised, cell with vacuum): from 56 s (48 atoms, 16 k-points, 5 steps) to 2.2 min (96 atoms, 8 k-points, 6 steps) on 16 vCPUs (AMD EPYC), summing to 8.1 min.", "r²SCAN+U single point, 10 runs (spin-polarised): from 17 s (24 atoms, 48 k-points) to 2.1 min (96 atoms, 8 k-points, cell with vacuum) on 16 vCPUs (AMD EPYC), summing to 9.8 min.", "r²SCAN+U single point, 2 runs (24 atoms, 40 k-points, spin-polarised): 37 to 38 s each on 4 vCPUs (AMD EPYC).", "r²SCAN+U single point with band energies, 2 runs (spin-polarised, cell with vacuum): 2.4 min (72 atoms, 16 k-points, bands at 28 k-points) and 3.8 min (96 atoms, 8 k-points, bands at 18 k-points) on 16 vCPUs (AMD EPYC).", "r²SCAN+U single point with band energies (24 atoms, 32 k-points, bands at 1 k-point, spin-polarised): 28 s on 4 vCPUs (AMD EPYC).", "HSE06 single point with band energies (24 atoms, 32 k-points, bands at 2 k-points, spin-polarised): 83 s on 16 vCPUs (AMD EPYC).", "HSE06 single point, 2 runs (spin-polarised, cell with vacuum): 5.0 min (48 atoms, 9 k-points) and 5.4 min (72 atoms, 6 k-points) on 16 vCPUs.", "Together these used 14 vCPU-hours.", "These runs were for 4 cuts of its faces together."]}}